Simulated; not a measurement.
{"formula": "Ba2V2O7", "space_group": "P-1", "property": "surface energy and band edges", "of": {"face": "(0 0 1)", "terminations": ["O, with O at 0.49 Å and BaO2 at 0.63 Å beneath it as cut", "O, with BaO3 at 0.50 Å beneath it as cut"]}, "method": {"name": "r²SCAN on a slab, with HSE06 for the band edges that are marked so", "program": "dft", "known_error": "In our tests on ten faces, ionisation energies were on average 0.4 eV off in HSE06 and 0.8 in r²SCAN, and up to 1.1 and 1.7 too low (MgO), and seven faces' affinities 0.3 and 0.4 eV off on average, and up to 0.9 and 1.2; the surface energy is untested."}, "notes": ["The band edges are the crystal's own, and leave out the face's states in the gap, which either side may hold.", "The cut breaks 18.6 Ba–O (2.70 to 3.23 Å) bonds per nm², for the two new faces together.", "The slab's two sides differ, so its energy and stress are their means, and any pair of numbers is in the order of the terminations.", "The slab is bare and stoichiometric. A learned potential (PET-OMat) chose its cut and starting positions, from which r²SCAN relaxed it, with its middle held. A reconstruction may have been missed.", "The remaining notes are on the crystal's structure and ground state.", "In our tests on thirteen oxides of pentavalent V, the gap in r²SCAN was from 13% narrower than the measured one to 30% wider, and more often wider."], "caution": "The crystal's structure or ground state is in some doubt; see the notes after the results.", "values": {"mean_surface_energy_J_per_m2": 0.43, "ionisation_energy_eV": [6.18, 6.47], "electron_affinity_eV": [2.26, 2.55], "ionisation_energy_hse06_eV": [6.93, 7.22], "electron_affinity_hse06_eV": [1.77, 2.06], "filled_surface_states_above_valence_top_eV": 0.25, "mean_tensile_surface_stress_averaged_over_directions_N_per_m": 0.3, "outer_atoms_move_out_from_slab_middle_A": [{"O": -0.06}, {"O": 0.04}]}, "structure": {"cell": {"a": 7.336, "b": 7.344, "c": 13.572, "alpha": 80.76, "beta": 87.63, "gamma": 89.63}, "sites": [["Ba", "2i", 0.0862, 0.3308, 0.1575], ["Ba", "2i", 0.2289, 0.741, 0.3449], ["Ba", "2i", 0.3304, 0.2844, 0.8581], ["Ba", "2i", 0.3605, 0.8702, 0.6417], ["V", "2i", 0.1575, 0.8092, 0.0841], ["V", "2i", 0.1719, 0.1961, 0.4134], ["V", "2i", 0.2301, 0.401, 0.6035], ["V", "2i", 0.4331, 0.8027, 0.8943], ["O", "2i", 0.0049, 0.3233, 0.9541], ["O", "2i", 0.0076, 0.1195, 0.3478], ["O", "2i", 0.0563, 0.9516, 0.1535], ["O", "2i", 0.091, 0.2854, 0.5248], ["O", "2i", 0.0937, 0.4421, 0.7008], ["O", "2i", 0.2911, 0.6627, 0.1585], ["O", "2i", 0.2951, 0.3525, 0.3357], ["O", "2i", 0.2977, 0.9229, 0.9782], ["O", "2i", 0.2992, 0.6676, 0.8362], ["O", "2i", 0.3145, 0.0166, 0.4474], ["O", "2i", 0.3133, 0.5977, 0.5392], ["O", "2i", 0.3974, 0.2601, 0.6536], ["O", "2i", 0.3973, 0.3172, 0.0476], ["O", "2i", 0.4801, 0.033, 0.1957]], "relaxed_in": "r²SCAN", "starting_structure": "a calculated one from the Materials Project", "slab": {"atoms": 88, "thickness_A": 26.8, "surface_cell": {"a": 7.34, "b": 7.34, "gamma": 89.6}}}, "ground_state": {"method": "r²SCAN", "program": "dft", "energy_above_hull_meV_per_atom": 0, "magnetic_order": "none"}, "notes_on_the_results": {"notes": ["The remaining notes are on the crystal's structure and ground state.", "Learned potentials relaxed some other structures of this formula and put them higher, and DFT didn't calculate them, so one may still be lower."]}, "run_times": {"this_property": ["The learned potential PET-OMat, first guess at the structure, which DFT may not use (44 atoms): 12 s on 4 vCPUs (Intel Xeon).", "The learned potential PET-OMat, screening and relaxations of candidate slabs, 4 runs: from 4.8 min (at most 128 atoms, 1 face) to 17 min (at most 128 atoms, 10 faces) on 16 vCPUs (AMD EPYC), summing to 41 min.", "r²SCAN relaxation in a fixed cell, 8 runs (cell with vacuum): from 24 s (44 atoms, 9 k-points, 5 steps) to 2.0 min (132 atoms, 6 k-points, 7 steps) on 16 vCPUs (AMD EPYC), summing to 11 min.", "r²SCAN single point, 16 runs: from 11 s (44 atoms, 18 k-points) to 71 s (132 atoms, 6 k-points, cell with vacuum) on 16 vCPUs, summing to 9.8 min.", "r²SCAN single point with band energies, 6 runs: from 9 s (44 atoms, 12 k-points, bands at 1 k-point) to 2.7 min (132 atoms, 6 k-points, bands at 17 k-points, cell with vacuum) on 16 vCPUs (AMD EPYC), summing to 9.8 min.", "HSE06 single point with band energies (44 atoms, 8 k-points, bands at 4 k-points): 48 s on 32 vCPUs (AMD EPYC).", "HSE06 single point, 3 runs (88 atoms, 2 k-points, cell with vacuum): 30 to 31 min each on 32 vCPUs (AMD EPYC), summing to 91 min.", "HSE06 single point (44 atoms, 4 k-points, cell with vacuum): 9.6 min on 16 vCPUs (AMD EPYC).", "Together these used 70 vCPU-hours.", "These runs were for 4 cuts of its faces together."]}}